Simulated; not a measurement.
{"formula": "Mg8RuGa2", "space_group": "C2/m", "property": "Bader charges", "method": {"name": "r²SCAN, with Bader's analysis of the density", "program": "our DFT code", "known_error": "In our tests on over 100 crystals, our DFT code's and VASP's mean charges of an element differed by 0.01 e in the median, and by about 0.3 e at most, in perchlorates, where our DFT code's match a calculation with all the electrons."}, "notes": ["A Bader charge is not an oxidation state: in a salt it's usually smaller, and in an alloy it also counts how the atoms share the space.", "Our own script averages the atoms' charges, and gives any maximum of the density on a bond between two like atoms of a non-metal or metalloid to those atoms.", "Electrons between the atoms, as in an electride, count as an atom's unless the density has a maximum there."], "values": {"mean_charges_e": {"Mg": 1.42, "Ru": -5.43, "Ga": -2.97}, "mean_basin_volumes_Å3": {"Mg": 7.8, "Ru": 60.9, "Ga": 45.2}}, "structure": {"cell": {"a": 15.221, "b": 4.522, "c": 6.805, "beta": 114.22}, "sites": [["Mg", "4i", 0.1059, 0, 0.4277], ["Mg", "4i", 0.1595, 0, 0.9184], ["Mg", "4i", 0.3243, 0, 0.7625], ["Mg", "4i", 0.479, 0, 0.2124], ["Ru", "2a", 0, 0, 0], ["Ga", "4i", 0.3129, 0, 0.3249]], "relaxed_in": "r²SCAN", "starting_structure": "a calculated one from the Alexandria database"}, "ground_state": {"method": "r²SCAN", "program": "our DFT code", "energy_above_hull_meV_per_atom": 58, "magnetic_order": "none"}, "run_times": {"this_property": ["Our DFT code, r²SCAN single point with Bader charges (11 atoms, 432 k-points): 18 s on 16 vCPUs (AMD EPYC)."]}}